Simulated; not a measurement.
{"fragment": "N2H4", "formula": "H4N2", "covered_by": "Cl*, 7 in the cell, or 6.9 a nm²", "face": "Ru(0001)", "about": "Part of a network of reactions for the thermal atomic layer deposition of Ru on itself. The slab was cut from the crystal at rev-vdW-DF2's lattice (a = 2.711, c = 4.276 Å), and is 6.4 Å thick, with its lowest 50% of atoms held. In rev-vdW-DF2's tests of this slab with Cl, CO and an adatom, a finer k-mesh than the energies' moved an energy of adsorption by up to 0.01 eV (0.5%), a wider cell (where the site was the same) by 0.01 eV (0.6%), and more held layers by 0.07 eV (3.3%), where the percentages are of those energies' mean size.", "method": "Plane-wave PAW DFT in our DFT code. rev-vdW-DF2 made the structures and vibrations, from starts that learned potentials proposed, and r²SCAN+rVV10, optB88-vdW and RPBE are single points on those structures. optB88-vdW is close kin to rev-vdW-DF2, so their agreement shows little. RPBE has no dispersion, so it binds large fragments too weakly, to the slab and to each other. A star marks what is adsorbed. Energies are electronic, with no zero-point energy unless they say so. PET-MAD ran with D3 dispersion. The slab is Ru64, with its lowest 32 atoms held, in a cell of 1.02 nm² by 22.5 Å, with a dipole correction. Its k-mesh is 2×2 shifted for structures and 3×3 shifted for energies, which are extrapolated from a Gaussian smearing of 0.2 eV. Each energy had a search for lower electronic states. rev-vdW-DF2's also tested for a magnet, and the other methods have spin only where it found one. In a bond or a structure the slab's atoms are marked (s) and the layer's (l), and z is from the slab's highest atom under the layer alone. Atoms count as bonded within 1.22 times the sum of their covalent radii plus 0.1 Å, and hollows of different stacking aren't told apart. Wavenumbers are with the slab held still, so by the reduced mass the stretch of a bond to one of its atoms is too low, by up to about half where that atom is much the lighter. The layer is held still too, so the stretch of a heavy atom's bond to one of its light atoms can be several times too low. The layer's copies are spectators, and whatever the equation names is added to them. Every structure has that same count, which stay whole on the slab but are arranged anew, and its energy is taken against the layer alone, as its own search arranged it, which needn't be the lowest way. What is added can squeeze the spectators into the rest of a small cell, which can cost more than on a wide face at this coverage. Only a metal atom that is added, bare or in a complex, may bond to spectators, and not if one of its ligands is their like. Any other bond to one counts as another species, and so as another step. Whether such a layer would form, or last at a process's temperature, isn't tested here.", "the_layer_alone_in_rev-vdW-DF2": {"copies_by_their_bonds": {"Cl to 2 Ru": 6, "Cl to 3 Ru": 1}}, "known_errors": ["Against 9 binding energies of H, O and small molecules on Ru, Rh and Ir, derived from measurements, the mean absolute error was 0.33 eV (29% of the mean size) in rev-vdW-DF2, 0.49 (43%) in r²SCAN+rVV10, 0.33 (29%) in optB88-vdW and 0.29 (25%) in RPBE. In rev-vdW-DF2, all of them were too strong. RPBE's error is mostly that of NH₃ and two alkanes, which it binds too weakly or not at all. In rev-vdW-DF2, 7 differences between them of over 0.2 eV (0.61 on average) were 25% off, and 100% had the right sign. So rev-vdW-DF2 missed our pass mark (0.2 eV and 25%, with differences under 50% off and 85% right in sign). Trends between faces are barely tested. No measured case had a halogen, a precursor or a large ligand, or was on Mo or a compound.", "That check is of clean faces. Among spectators only two values were checked, water's binding among O on Ru and CO's barrier to burning among O on Rh (with 0.44 of a layer, against the measured 0.5), and the mean absolute error was 0.18 eV (20% of the mean size) in rev-vdW-DF2, 0.33 (37%) in r²SCAN+rVV10, 0.18 (21%) in optB88-vdW and 0.27 (30%) in RPBE. These are too few for a pass.", "A lower arrangement may exist. A fragment that is no step's reactant has seldom had such a start.", "Of 161 random states and tops on covered faces, a search twice as long from another seed found one lower by over 0.1 eV for 29 (18%), by 1.12 eV at most, and only a higher one for 25. It found one for 1 of the 2 that had none.", "In 14 random cases with no spin in the narrower cells, VASP's r²SCAN+rVV10 gave the saddles' heights over their two ends within 0.008 eV of this program's on average (1.0% of their mean size), and 0.04 eV at worst."], "search": "The learned potential PET-MAD relaxed 56 starts, and then 32 changes to the lowest. Another learned potential relaxed the lowest again. DFT relaxed 4 of the proposed structures.", "reaction": "N2H4(g) → N2H4*", "its_energy_eV": {"covered": {"rev-vdW-DF2": -1.74, "r²SCAN+rVV10": -1.96, "optB88-vdW": -1.76, "RPBE": -0.59, "range": "1.37 eV, 91% of their mean size (0.22 eV without RPBE)", "signs": "agree"}, "clean": {"rev-vdW-DF2": -1.74, "r²SCAN+rVV10": -1.91, "optB88-vdW": -1.68, "RPBE": -0.78}}, "rise_from_the_clean_face_eV": {"rev-vdW-DF2": 0.0, "r²SCAN+rVV10": -0.04, "optB88-vdW": -0.09, "RPBE": 0.2, "range": "0.29 eV, of values near zero (0.09 eV without RPBE)", "signs": "differ, but only by RPBE's"}, "in_rev-vdW-DF2": {"bonded": "N to 1 Ru (×2)", "bonded_on_the_clean_face": "N to 1 Ru (×2)", "bonds_to_the_slab_Å": {"N1–Ru(s)": [2.17], "N4–Ru(s)": [2.16]}, "own_bonds_Å": {"N1–H2": 1.03, "N1–H3": 1.03, "N1–N4": 1.46, "N4–H5": 1.03, "N4–H6": 1.03}, "bader_charge_e": 0.29, "bader_charges_e": {"N1": -0.7, "H2": 0.42, "H3": 0.42, "N4": -0.7, "H5": 0.42, "H6": 0.42}, "work_function_eV": {"the_layer_alone": 5.51, "with_it": 5.02}, "wavenumbers_cm-1": "213 247 255 367 466 625 636 908 1137 1162 1164 1359 1464 1493 3206 3209 3300 3306", "to_the_nearest_spectators_Å": ["H5–Cl(l) 2.28", "H3–Cl(l) 2.28", "N1–Cl(l) 3.13"], "structure_Å": "N1 0.00 0.00 2.08; H2 -0.60 0.69 2.55; H3 0.90 -0.13 2.57; N4 -0.69 -1.29 2.08; H5 -1.59 -1.16 2.58; H6 -0.09 -1.98 2.56; Ru(s) 0.33 0.50 -0.01; Ru(s) -1.00 -1.77 0.00; Cl(l) -3.02 0.59 2.31; Cl(l) 2.33 -1.89 2.32; Cl(l) 0.42 3.10 2.07"}, "run_times": ["a search for a fragment's layers with the learned potential PET-MAD (77 atoms): 969 s on 16 vCPUs (AMD EPYC).", "anneals by molecular dynamics, and relaxations with a learned potential, and not DFT (71 atoms): 131 s on one shared H100.", "relaxations with a learned potential, and not DFT, 2 runs (71 to 77 atoms): 1 to 2 s each on one shared H100.", "rev-vdW-DF2 relaxation of a slab in our DFT code, 8 runs (71 to 77 atoms): 69 to 132 s each on 16 vCPUs (AMD EPYC, Intel Xeon).", "rev-vdW-DF2 single point on a slab in our DFT code, with a search for lower electronic states, 3 runs (71 to 77 atoms): 17 to 371 s each on 16 vCPUs (AMD EPYC, Intel Xeon).", "a search for a fragment's poses with the learned potential PET-MAD (70 atoms): 143 s on 16 vCPUs (AMD EPYC).", "a search for a fragment's poses among spectators with the learned potential PET-MAD (77 atoms): 255 s on 16 vCPUs (AMD EPYC).", "r²SCAN+rVV10 single point on a slab in our DFT code, with a search for lower electronic states, 2 runs (71 to 77 atoms): 113 to 127 s each on 16 vCPUs (AMD EPYC).", "optB88-vdW single point on a slab in our DFT code, with a search for lower electronic states, 2 runs (71 to 77 atoms): 39 to 92 s each on 16 vCPUs (AMD EPYC).", "RPBE single point on a slab in our DFT code, with a search for lower electronic states, 2 runs (71 to 77 atoms): 28 to 141 s each on 16 vCPUs (AMD EPYC, Intel Xeon).", "rev-vdW-DF2 force constants of an adsorbate by finite differences in our DFT code (77 atoms): 1,070 s on 16 vCPUs (Intel Xeon)."]}